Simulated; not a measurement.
{"material": "amorphous Si₂N₂O", "defect": "Gd in place of Si", "method": "These results are calculated by density functional theory, in the hybrid HSE06 unless a key names another functional. The film is modelled by 6 periodic cells, with no surface, which were chosen from 32 for a low energy, a wide gap and few dangling bonds. First the learned potential PET-MAD-S 1.6 quenched 1 from the melt at about 60 K/ps, with springs to keep hot anions from pairing; learned NEP potentials quenched 5 from the melt at about 4 K/ps and a chosen density, with springs against gas molecules, and the learned PET-MAD-S 1.6 annealed those. r²SCAN then aged each by keeping whichever of over 100 local disturbances lowered it, and r²SCAN+rVV10 relaxed it to zero stress. Plain r²SCAN then relaxed its atoms once more. Each site is a random Si atom of a cell. The film only relaxes about the defect, and isn't melted or annealed with it, so an impurity that was there during growth may be bonded otherwise. Our plane-wave PAW DFT code relaxed each charge at fixed volume and spin, first in r²SCAN (500 eV) from distorted starts and from the neighbouring charges' structures, and then in HSE06 (450 eV) from the best of those, at the k-point (¼, ¼, ¼), with Γ too for the band edges. Spin–orbit coupling and zero-point motion are left out. Charged cells have Kumagai and Oba's correction, and vertical levels that of Gake et al., both in our own code, with the film's dielectric constants from perturbation theory in r²SCAN, at Γ in one to three of its cells.", "known_error": "In our tests, mostly on vacancies, H and main-group guests in oxides and nitrides, a site's thermodynamic level in HSE06 moved by 0.05 eV in VASP at the same structures (root mean square), by 0.2 in a cell four times as large, and by 0.2 with 60% more starts, which moved a mean of six sites by 0.1. Most hardly moved, and a few by 1 eV or more. Those starts moved HSE06's vertical levels by 0.4 eV, and formation energies in both HSE06 and r²SCAN by 0.2, apart from two sites in Si₃N₄. Where we compared them, HSE06's gaps of such cells lay from about 1.5 eV under measured ones (SiO₂ and AlN) to about 1 over (Nb₂O₅), so whether a level near an edge is in a real film's gap isn't settled.", "check_against_measurements": "We found no measured level of an identified defect in an amorphous nitride. In HSE06, eleven vertical levels in amorphous oxides were 0.9 eV from measured absorption, photoemission and detrapping energies (root mean square), which misses our bar of 0.6, though an absorption also has the attraction that these leave out. The error in a change was 1.2 eV, against 2.1 for predicting none. HSE06's thermodynamic levels in two silicate glasses failed against redox potentials in melts: under 80% of pairs were in order, and changes were worse than predicting none. A melt compensates each charge and these cells don't, and the errors follow the defect's charge, by about 1 eV for each unit.", "warnings": ["Where a relaxed state has an unpaired hole on the film's anions, its spin was only tried parallel to the 4f shell's."], "definitions": "A level is the Fermi level at which two relaxed charges are equal in energy, whatever barrier lies between them. A vertical level keeps the atoms of its first charge, and has no attraction between electron and hole. Each method's edges are its own highest filled and lowest empty levels of the same cell with nothing added. They can be tail states, and they and the film's own traps can lie on the miscoordinated atoms that a fast quench leaves. U is the level at which a charge gains an electron less that at which it loses one. It is given only at sites where every carrier is on or beside the defect, and the spin on the Gd changes in both steps with no bond between anions made or broken, so its mean needn't be the difference of the mean levels. A carrier counts as spread if under about half of it lies in a sphere of 15 atoms' volume. So small a cell can't hold a shallow, hydrogen-like state. A state with no unpaired electron is spin-restricted. Each method has its own state of each charge, which is the lowest that it found, except that one with a spread carrier has to be 0.7 eV lower to count, and one with a carrier trapped elsewhere 0.5 eV. Charges that weren't tried can be lower, as the film itself can trap further carriers. A bond is any contact within 0.45 Å of the covalent radii's sum that no third atom bridges at over 80°. Formation energies have the Fermi level at the method's own valence edge, and exchange atoms with hcp Gd and Si. They leave out what the glass itself gained, where undoing the defect shows a gain. If the Gd held all the change, its formal valence would be the charge plus 4.", "charges_tried": ["0", "−1"], "sites": 6, "levels": [{"charges": "0/−1", "above_valence_edge_in_hse06_ev": {"mean": 0.79, "standard_deviation": 0.13, "sites": 6}, "below_conduction_edge_in_hse06_ev": {"mean": 3.89, "standard_deviation": 0.29, "sites": 6}, "above_valence_edge_by_site_in_hse06_ev": [0.72, 0.93, 0.65, 0.94, 0.84, 0.67], "above_valence_edge_where_all_carriers_are_on_or_beside_the_defect_in_hse06_ev": {"mean": 0.79, "standard_deviation": 0.12, "sites": 4}, "above_valence_edge_in_r2scan_ev": {"mean": 0.26, "standard_deviation": 0.15, "sites": 6}, "notes_on_hse06": ["At 4 of the 6 sites the spin changes on the atoms beside the Gd, and hardly on the Gd itself.", "At 2 of the 6 sites a carrier lies mainly on the film's atoms beyond the defect's first neighbours at charge 0, in a trap that the film has anyway or that the defect made."]}], "vertical_levels": [{"from_charge": "0", "to_charge": "−1", "above_valence_edge_in_hse06_ev": {"mean": 1.9, "standard_deviation": 0.09, "sites": 4}, "below_conduction_edge_in_hse06_ev": {"mean": 2.88, "standard_deviation": 0.3, "sites": 4}, "above_valence_edge_by_site_in_hse06_ev": [1.82, 1.94, null, null, 2.01, 1.82], "notes_on_hse06": ["At 2 of the 6 sites there is no value, as a carrier lay away from the defect, the orbital nearest the gap wasn't the defect's, the changed state wasn't found on it, or a calculation failed. The mean leaves such sites out."]}, {"from_charge": "−1", "to_charge": "0", "above_valence_edge_in_hse06_ev": {"mean": 0.2, "sites": 1}, "below_conduction_edge_in_hse06_ev": {"mean": 4.43, "sites": 1}, "above_valence_edge_by_site_in_hse06_ev": [null, 0.2, null, null, null, null], "notes_on_hse06": ["At 5 of the 6 sites there is no value, as a carrier lay away from the defect, the orbital nearest the gap wasn't the defect's, the changed state wasn't found on it, or a calculation failed. The mean leaves such sites out."]}], "states_in_hse06": [{"charge": "0", "sites_by_where_its_carriers_lie": {"on or beside the defect": 4, "some trapped elsewhere in the film": 2}, "sites_where_it_is_the_lowest_of_the_charges_tried_somewhere_in_the_gap": 6, "sites_by_unpaired_electrons": {"8": 6}, "sites_by_element_with_most_spin": {"Gd": 6}, "the_guests_spin_and_bonds_are_of": "the 4 of these sites with no carrier elsewhere", "spin_on_the_added_Gd_where_the_state_has_unpaired_electrons": {"mean": 6.99, "standard_deviation": 0.0, "sites": 4}, "bonds_of_the_added_Gd": {"N": {"mean_number": 4.2, "mean_length_angstrom": 2.49}, "O": {"mean_number": 2.0, "mean_length_angstrom": 2.33}}, "formation_energy_in_r2scan_ev": {"mean": 1.1, "standard_deviation": 1.27, "sites": 6}}, {"charge": "−1", "sites_by_where_its_carriers_lie": {"on or beside the defect": 6}, "sites_where_it_is_the_lowest_of_the_charges_tried_somewhere_in_the_gap": 6, "sites_by_unpaired_electrons": {"7": 6}, "sites_by_element_with_most_spin": {"Gd": 6}, "spin_on_the_added_Gd_where_the_state_has_unpaired_electrons": {"mean": 6.99, "standard_deviation": 0.01, "sites": 6}, "bonds_of_the_added_Gd": {"N": {"mean_number": 3.7, "mean_length_angstrom": 2.5}, "O": {"mean_number": 2.5, "mean_length_angstrom": 2.3}}, "formation_energy_in_r2scan_ev": {"mean": 1.36, "standard_deviation": 1.37, "sites": 6}}], "film": {"cells": 6, "atoms_in_a_cell": {"N": 44, "O": 22, "Si": 44}, "atoms_of_all_its_cells_by_number_of_bonds_in_r2scan": {"N": {"2": 3, "3": 257, "4": 4}, "O": {"2": 128, "3": 4}, "Si": {"4": 259, "5": 5}}, "density_in_r2scan_rvv10_g_per_cm3": 2.84, "static_dielectric_constant_in_r2scan": 6.31, "electronic_dielectric_constant_in_r2scan": 3.33, "gap_in_hse06_ev": 4.68, "gap_in_r2scan_ev": 3.73, "cells_found_to_trap_one_hole_stably_with_nothing_added_in_hse06": "6 of 6", "level_of_that_hole_above_valence_edge_in_hse06_ev": {"mean": 0.44, "standard_deviation": 0.3, "sites": 6}, "cells_found_to_trap_one_electron_stably_with_nothing_added_in_hse06": "6 of 6", "level_of_that_electron_above_valence_edge_in_hse06_ev": {"mean": 3.75, "standard_deviation": 0.5, "sites": 6}}, "run_times": ["a batch of r²SCAN relaxations in our DFT code, 48 runs (110 atoms): 11 to 737 s each on 16 vCPUs (AMD EPYC).", "a batch of r²SCAN single points in our DFT code, 6 runs (110 atoms): 8 to 13 s each on 16 vCPUs (AMD EPYC).", "a batch of HSE06 relaxations in our DFT code, 24 runs (110 atoms): 58 to 1,538 s each on 16 vCPUs (AMD EPYC, Intel Xeon).", "a batch of HSE06 single points in our DFT code, 10 runs (110 atoms): 23 to 386 s each on 16 vCPUs (AMD EPYC)."]}